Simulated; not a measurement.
{"formula": "LaHfNi2Al4", "space_group": "Amm2", "property": "Bader charges", "method": {"name": "r²SCAN, with Bader's analysis of the density", "program": "our DFT code", "known_error": "In our tests on over 100 crystals, our DFT code's and VASP's mean charges of an element differed by 0.01 e in the median, and by about 0.3 e at most, in perchlorates, where our DFT code's match a calculation with all the electrons."}, "notes": ["Sites are numbered by element in the order of the structure's list, and are given only where an element's atoms differ by 0.05 e or more.", "A Bader charge is not an oxidation state: in a salt it's usually smaller, and in an alloy it also counts how the atoms share the space.", "Our own script averages the atoms' charges, and gives any maximum of the density on a bond between two like atoms of a non-metal or metalloid to those atoms.", "Electrons between the atoms, as in an electride, count as an atom's unless the density has a maximum there.", "The values leave out spin–orbit coupling."], "values": {"mean_charges_e": {"La": 1.21, "Hf": 1.28, "Ni": -2.87, "Al": 0.81}, "charges_of_unlike_sites_e": {"Ni1": -2.25, "Ni2": -3.49, "Al1": 0.54, "Al2": 1.08}, "mean_basin_volumes_Å3": {"La": 20.8, "Hf": 17.4, "Ni": 24.6, "Al": 12.8}}, "structure": {"cell": {"a": 6.834, "b": 4.095, "c": 9.908}, "sites": [["La", "2a", 0, 0, 0], ["Hf", "2b", 0.5, 0, 0.1235], ["Ni", "2a", 0, 0, 0.2795], ["Ni", "2b", 0.5, 0, 0.8551], ["Al", "4c", 0.2132, 0, 0.7128], ["Al", "4c", 0.3129, 0, 0.405]], "relaxed_in": "r²SCAN", "starting_structure": "a calculated one from the Open Quantum Materials Database"}, "ground_state": {"method": "r²SCAN", "program": "our DFT code", "energy_above_hull_meV_per_atom": 112, "magnetic_order": "none"}, "run_times": {"this_property": ["Our DFT code, r²SCAN single point with Bader charges (8 atoms, 600 k-points): 83 s on 4 vCPUs (Intel Xeon)."]}}